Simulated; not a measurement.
{"formula": "Mg2CoCr3S8", "space_group": "R-3m", "property": "phonon spectrum", "method": {"name": "harmonic phonons by finite displacements in r²SCAN", "program": "The DFT code for the forces and phonopy 4.13 for the interpolation, with our own scripts for the force constants and sums", "known_error": "In our tests of r²SCAN on magnetic insulators, mostly with a U, the highest optical frequency at Γ, without any longitudinal shift, was typically 1% from the measured one and at worst 35% (17 crystals), and the entropy, which lacks the spins' part, up to 22% too low (4)."}, "notes": ["The force constants are from frozen waves at 4 distinct wavevectors, on a superlattice that is at least 14 Å across.", "The LO–TO splitting is from Born charges and ε∞ found by perturbation theory with PBEsol+U, on the crystal as relaxed in PBEsol+U, with a U of 3.32 eV on Co and 2.8 eV on Cr, so the longitudinal modes and the highest frequency are less sure than the rest.", "The optical frequencies at Γ are without the shift of the longitudinal modes.", "The sums over the modes are given whether or not the crystal survives to each temperature, and leave out anharmonicity, thermal expansion and the spins' part.", "An instability between the calculated wavevectors could be missed, as could a weak one to a uniform strain.", "The Debye temperature is that of a Debye spectrum with the same mean frequency, and can lie far from the usual one, which rests on the sound waves.", "The dispersion's lines are in the reciprocal axes of the conventional cell, and run from Γ up to the wave that doubles the primitive cell. A point with * is interpolated, which is least sure for the lowest branches, and can make a real mode imaginary. At ζ = 0 the longitudinal modes have their shift for that direction.", "Wavevectors q are in the reciprocal axes of the conventional cell.", "The remaining notes are on the crystal's structure and ground state.", "r²SCAN can choose the wrong magnetic order, or give one to a crystal that really has none."], "caution": "The crystal's structure or ground state is in some doubt; see the notes after the results.", "values": {"has_imaginary_modes": false, "highest_frequency_cm-1": 423, "optical_frequencies_at_gamma_cm-1": [133, 136, 136, 157, 157, 160, 181, 181, 193, 213, 213, 236, 236, 236, 254, 254, 284, 284, 292, 296, 298, 298, 302, 302, 303, 308, 311, 311, 319, 319, 319, 366, 380, 384, 384, 384, 384, 400, 405], "highest_longitudinal_frequency_at_gamma_cm-1": 414, "frequencies_at_zone_boundary_cm-1": {"q = (1/2, 0, 1/2)": [70, 72, 113, 114, 124, 154, 165, 168, 177, 178, 189, 196, 211, 224, 224, 251, 254, 255, 258, 261, 269, 272, 279, 283, 290, 296, 301, 304, 308, 309, 311, 321, 326, 330, 370, 378, 378, 378, 386, 392, 401, 417], "q = (0, 0, 3/2)": [70, 70, 112, 112, 117, 157, 168, 168, 175, 175, 175, 204, 226, 227, 227, 239, 239, 258, 259, 259, 264, 264, 286, 292, 294, 294, 301, 301, 314, 314, 322, 322, 324, 328, 347, 376, 376, 379, 379, 386, 407, 423], "q = (0, 1/2, 1)": [92, 102, 109, 110, 160, 162, 166, 168, 169, 177, 184, 199, 211, 216, 235, 237, 245, 248, 253, 258, 270, 276, 278, 287, 290, 291, 293, 302, 308, 315, 321, 325, 336, 341, 354, 356, 372, 381, 382, 388, 410, 411]}, "dispersion_cm-1": {"(ζ, 0, 0)": {"ζ = 0": [0, 0, 0, 133, 136, 136, 157, 158, 160, 181, 181, 193, 213, 213, 236, 236, 236, 254, 254, 284, 285, 292, 296, 299, 299, 302, 303, 303, 308, 311, 311, 319, 319, 342, 366, 380, 384, 384, 384, 398, 400, 405], "ζ = 3/4*": [63, 89, 116, 117, 131, 149, 153, 164, 168, 180, 183, 210, 213, 227, 236, 241, 245, 251, 254, 260, 261, 267, 287, 288, 297, 298, 301, 308, 310, 312, 316, 318, 324, 331, 360, 373, 375, 380, 381, 389, 405, 418], "ζ = 3/2": [92, 102, 109, 110, 160, 162, 166, 168, 169, 177, 184, 199, 211, 216, 235, 237, 245, 248, 253, 258, 270, 276, 278, 287, 290, 291, 293, 302, 308, 315, 321, 325, 336, 341, 354, 356, 372, 381, 382, 388, 410, 411]}, "(ζ, ζ, 0)": {"ζ = 0": [0, 0, 0, 133, 136, 136, 157, 158, 160, 181, 181, 193, 213, 213, 236, 236, 236, 254, 254, 284, 285, 292, 296, 299, 299, 302, 303, 303, 308, 311, 311, 319, 319, 342, 366, 380, 384, 384, 384, 398, 400, 405], "ζ = 1/3*": [86, 109, 110, 117, 129, 144, 166, 168, 176, 181, 196, 199, 224, 226, 230, 231, 241, 246, 253, 262, 266, 269, 277, 291, 293, 294, 299, 305, 308, 309, 314, 320, 329, 344, 358, 369, 377, 379, 381, 392, 406, 412], "ζ = 1/2": [92, 102, 109, 110, 160, 162, 166, 168, 169, 177, 184, 199, 211, 216, 235, 237, 245, 248, 253, 258, 270, 276, 278, 287, 290, 291, 293, 302, 308, 315, 321, 325, 336, 341, 354, 356, 372, 381, 382, 388, 410, 411]}, "(0, 0, ζ)": {"ζ = 0": [0, 0, 0, 133, 136, 136, 157, 157, 164, 181, 181, 193, 213, 213, 236, 236, 236, 254, 254, 284, 284, 292, 296, 299, 299, 302, 302, 303, 311, 311, 312, 319, 319, 324, 371, 380, 384, 384, 384, 384, 405, 414], "ζ = 3/4*": [42, 42, 96, 125, 129, 129, 164, 164, 173, 173, 175, 198, 220, 220, 238, 238, 246, 254, 257, 257, 274, 274, 293, 293, 296, 305, 305, 305, 313, 315, 315, 319, 319, 328, 359, 380, 380, 381, 381, 384, 407, 418], "ζ = 3/2": [70, 70, 112, 112, 117, 157, 168, 168, 175, 175, 175, 204, 226, 227, 227, 239, 239, 258, 259, 259, 264, 264, 286, 292, 294, 294, 301, 301, 314, 314, 322, 322, 324, 328, 347, 376, 376, 379, 379, 386, 407, 423]}}, "density_of_states": {"bin_width_cm-1": 25, "percent_of_modes": [0, 0, 2, 2, 5, 5, 7, 7, 4, 9, 11, 10, 15, 4, 5, 10, 5]}, "mean_frequency_cm-1": 261, "mean_frequency_by_element_cm-1": {"Mg": 268, "Co": 232, "Cr": 239, "S": 271}, "debye_temperature_of_the_mean_frequency_K": 500, "widest_gap_cm-1": 0, "zero_point_energy_meV_per_atom": 48.5, "vibrational_free_energy_meV_per_atom": {"50 K": 48, "100 K": 47, "200 K": 37, "298 K": 17, "600 K": -82, "1000 K": -272}, "vibrational_entropy_J_per_K_mol_atoms": {"50 K": 1.0, "100 K": 5.0, "200 K": 14.9, "298 K": 22.9, "600 K": 39.1, "1000 K": 51.5}, "isochoric_heat_capacity_J_per_K_mol_atoms": {"50 K": 2.6, "100 K": 9.6, "200 K": 18.5, "298 K": 21.7, "600 K": 24.1, "1000 K": 24.6}, "isochoric_specific_heat_at_298_K_J_per_g_K": 0.583, "mean_on_site_force_constant_N_per_m": {"Mg": 116, "Co": 210, "Cr": 199, "S": 153}, "rms_displacement_along_one_axis_at_298_K_Å": {"Mg": 0.091, "Co": 0.072, "Cr": 0.077, "S": 0.082}, "rms_displacement_along_one_axis_at_0_K_Å": {"Mg": 0.056, "Co": 0.039, "Cr": 0.041, "S": 0.048}, "rms_displacement_by_axis_at_298_K_Å": {"Mg": {"c": 0.088, "perpendicular to c": 0.092}, "Co": {"c": 0.07, "perpendicular to c": 0.073}, "Cr": {"c": 0.077, "perpendicular to c": 0.077}, "S": {"c": 0.08, "perpendicular to c": 0.083}}}, "structure": {"cell": {"a": 7.137, "c": 17.413}, "sites": [["Mg", "6c", 0, 0, 0.3748], ["Co", "3a", 0, 0, 0], ["Cr", "9d", 0.5, 0, 0.5], ["S", "6c", 0, 0, 0.2374], ["S", "18h", 0.146, 0.854, 0.0841]], "relaxed_in": "r²SCAN", "starting_structure": "a calculated one from the Materials Project"}, "ground_state": {"method": "r²SCAN", "program": "dft", "energy_above_hull_meV_per_atom": 37, "magnetic_order": "antiferromagnetic"}, "notes_on_the_results": {"notes": ["The zone's boundary is listed only where a wave doubles the cell. The softest mode there has 51% of its kinetic energy on S, 31% on Cr and 12% on Co, and moves the atoms mostly perpendicular to c.", "The spectrum has no gap wider than 6 cm⁻¹.", "The forces are those of its calculated antiferromagnetic order at 0 K.", "The remaining notes are on the crystal's structure and ground state.", "Without a U, the gap in r²SCAN of a compound with moments on an open d shell can be several times too narrow."]}, "run_times": {"this_property": ["r²SCAN single point, 49 runs (spin-polarised): from 24 s (28 atoms, 64 k-points) to 6.3 min (56 atoms, 32 k-points) on 16 vCPUs, summing to 2.6 h.", "PBEsol+U single point (28 atoms, 25 k-points, spin-polarised): 22 s on 4 vCPUs (Intel Xeon).", "PBEsol+U single point (28 atoms, 108 k-points, spin-polarised): 25 s on 16 vCPUs (Intel Xeon).", "PBEsol+U relaxation (28 atoms, 25 k-points, spin-polarised, 5 steps): 9 s on 16 vCPUs (AMD EPYC).", "PBEsol+U single point with band energies, 4 runs (28 atoms, 108 k-points, spin-polarised): from 9 s (bands at 11 k-points) to 50 s (bands at 22 k-points) on 16 vCPUs, summing to 2.3 min.", "PBEsol+U DFPT permittivity and Born charges with their ground state (28 atoms, 49 k-points, further k-points of its own for the field's response, spin-polarised): 4.7 min on 16 vCPUs (Intel Xeon).", "phonopy, phonon spectrum and thermal properties from given force constants (14 atoms): 3 s on 4 vCPUs (AMD EPYC).", "phonopy, phonon density of states from given force constants (14 atoms): 1 s on 4 vCPUs (AMD EPYC).", "phonopy, phonon dispersion from given force constants (14 atoms): 2 s on 4 vCPUs (AMD EPYC).", "Together these used 44 vCPU-hours."]}}